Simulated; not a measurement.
{"formula": "La5Sb2AsN", "space_group": "P4/mmm", "property": "electric field gradients and quadrupole couplings", "method": {"name": "r²SCAN+rVV10", "program": "dft", "known_error": "In our tests on 74 crystals, 83 quadrupole couplings of various elements lay typically 10% from the measured ones, and within 25% four times in five, though small ones can be far off."}, "notes": ["The gradients are for atoms at rest. Vzz is the tensor's principal value of largest size. A coupling is the size of eQVzz/h, for the isotope's tabulated quadrupole moment Q (Stone, IAEA, INDC(NDS)-0833, 2021). A site's number counts its element's sites in the structure's order.", "Spin–orbit coupling is left out, which can move the gradients at and beside Sb. In our tests it moved some heavy elements' by next to nothing, and Bi's in Bi₂Se₃ by over half."], "caution": "Some of these results are doubtful; see the notes after them.", "values": {"sites": {"La1": {"Vzz_1e21_V_per_m2": -3.57, "asymmetry": 0.0, "isotope": "139La", "quadrupole_coupling_size_MHz": 17.8, "highest_NQR_line_MHz": 3.81}, "La2": {"Vzz_1e21_V_per_m2": -42.1, "asymmetry": 0.41, "isotope": "139La", "quadrupole_coupling_size_MHz": 210, "highest_NQR_line_MHz": 44.2}, "La3": {"Vzz_1e21_V_per_m2": -6.67, "asymmetry": 0.0, "isotope": "139La", "quadrupole_coupling_size_MHz": 33.2, "highest_NQR_line_MHz": 7.11}, "Sb": {"Vzz_1e21_V_per_m2": -0.33, "asymmetry": 0.0, "isotope": "121Sb", "quadrupole_coupling_size_MHz": 4.31, "highest_NQR_line_MHz": 1.29}, "As": {"Vzz_1e21_V_per_m2": -13.0, "asymmetry": 0.0, "Vzz_axis": "along c (towards a neighbouring La)", "isotope": "75As", "quadrupole_coupling_size_MHz": 97.8, "highest_NQR_line_MHz": 48.9}, "N": {"Vzz_1e21_V_per_m2": 6.26, "asymmetry": 0.0, "isotope": "14N", "quadrupole_coupling_size_MHz": 3.09, "highest_NQR_line_MHz": 2.32}}}, "structure": {"cell": {"a": 4.751, "c": 11.902}, "sites": [["La", "1a", 0, 0, 0], ["La", "2e", 0, 0.5, 0.5], ["La", "2h", 0.5, 0.5, 0.244], ["Sb", "2g", 0, 0, 0.2857], ["As", "1c", 0.5, 0.5, 0], ["N", "1d", 0.5, 0.5, 0.5]], "relaxed_in": "r²SCAN+rVV10", "starting_structure": "a calculated one from the Alexandria database"}, "ground_state": {"method": "r²SCAN+rVV10", "program": "dft", "energy_above_hull_meV_per_atom": 103, "magnetic_order": "none", "kind_of_order_is_decided_in_this_method": false}, "notes_on_the_results": {"notes": ["By Löwdin's projections, As's p orbital along the axis of Vzz holds 1.35 electrons, and the two across it 1.31 each on average. These counts move charge from anions to cations, so they compare only between sites with like neighbours, and to about 0.03 electron. In our tests an imbalance of under 0.2 electron followed the gradient poorly.", "At La1, La2, La3, Sb and N, a coarser mesh of k-points may change the gradient by up to a quarter, or by 0.04 × 10²¹ V/m² where it is small.", "The remaining notes are on the crystal's structure and ground state.", "The magnetic order is undecided, since the lowest states are too close to rank with confidence."]}, "run_times": {"this_property": ["r²SCAN+rVV10 single point with electric field gradients, 2 runs (9 atoms): 11 s (1,440 k-points) and 22 s (726 k-points) on 16 vCPUs.", "r²SCAN+rVV10 single point (9 atoms, 384 k-points): 73 s on 4 vCPUs (Intel Xeon).", "Together these used 14 vCPU-minutes."]}}